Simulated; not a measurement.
{"formula": "AgAuTe2", "space_group": "Immm", "property": "optical response and colour of a metal", "method": {"name": "r²SCAN+rVV10", "program": "dft", "known_error": "In our tests on 21 metals, its reflectance near 633 nm missed the measured one by 4 percentage points in the median, but by 19 to 28 in copper, TiN and AuAl₂, and in an earlier test by 38 in VN."}, "notes": ["The spectrum is that of independent particles, without local fields or spin–orbit coupling. The free electrons' damping isn't calculated, but taken as 0.1 eV. The transitions between bands are smeared by 0.1 eV, and their lifetimes, which would smooth peaks and dips, are left out.", "A reflectance is a flat surface's at normal incidence, and the colour is that of its mirror reflection in daylight. They and ε are means over polarisations. The film is free-standing and has that mean ε, and the sunlight is AM1.5G. The sphere is far smaller than the wavelength, and a value for a range is a mean over photon energy. The dip is the lowest clear local minimum from 390 to 750 nm, and its place is only rough.", "The lowest plasmon is taken as the first energy at which ε₁ rises through zero with an ε₂ under 2, or under 5 if that zero is sharp. The strongest peak of energy loss can lie far higher. Over 8 eV ε₁ often grazes zero, so the plasmon can be many eV wide, and another zero could have counted. Its energy hasn't been tested against measurement."], "values": {"unscreened_plasma_energy_of_free_electrons_eV": 3.27, "least_unscreened_plasma_energy_over_polarisations_eV": 3.14, "polarisation_of_plasmon_and_onset": "none, as they are those of the mean ε", "lowest_plasmon_eV": 14.02, "interband_onset_eV": null, "reflectance_percent": {"450 nm": 39, "550 nm": 42, "633 nm": 44, "650 nm": 44}, "permittivity_at_633_nm": {"ε1": 0.76, "ε2": 14}, "dip_in_reflectance": {"wavelength_nm": 410, "reflectance_percent": 37}, "interband_ε2": {"0.5 eV": 23, "0.75 eV": 16, "1 eV": 24, "1.25 eV": 19, "1.5 eV": 19, "2 eV": 14, "3 eV": 9.4, "5 eV": 8.0}, "colour_CIELAB": {"L*": 71, "a*": 2, "b*": 4, "C*": 4}, "sunlight_absorbed_by_an_opaque_piece_percent": 52, "daylight_through_a_10_nm_film_percent": 37, "width_of_hyperbolic_range_eV": 0.0, "absorption_of_a_small_sphere_in_water_um2_per_um3": {"400 to 700 nm": 18, "700 to 1350 nm": 8.0}, "mean_interband_ε2_from_800_to_2500_nm": 20}, "structure": {"cell": {"a": 4.061, "b": 4.399, "c": 11.819}, "sites": [["Ag", "2a", 0, 0, 0], ["Au", "2c", 0.5, 0.5, 0], ["Te", "4j", 0.5, 0, 0.3438]], "relaxed_in": "r²SCAN+rVV10", "starting_structure": "a calculated one from the Alexandria database"}, "ground_state": {"method": "r²SCAN+rVV10", "program": "dft", "energy_above_hull_meV_per_atom": 52, "magnetic_order": "none"}, "notes_on_the_results": {"notes": ["The free electrons' plasma energy is 3.27 eV (3.4 along a, 3.3 along b and 3.1 along c). The mean ε₁ first rises through zero at 0.74 eV, but with an ε₂ of 18 that is too damped to count as a plasmon. The lowest zero that is sharp, or has little loss, is the plasmon at 14.02 eV.", "Up to 8 eV, the mean ε₂ of the transitions between bands has local peaks of 25 at 1.1 eV and 10 at 4.6 eV. It is already over 1 at 0.3 eV, the lowest energy that is looked at, so no onset is given. A clear window, in which it stays under 1 just above the plasmon, is looked for only where the plasmon lies under 5 eV.", "At 633 nm, by axis, ε is −3.0 + 19i along a, 4.0 + 6.4i along b and 1.2 + 16i along c. Depending on the polarisation, it reflects 56% along a, 28% along b and 49% along c, a contrast of 28 points.", "The absorption of a small sphere of it in water has no strong, clear peak between 0.5 and 5 eV, but rises to 64 μm² per μm³ by 5 eV. The sphere's plasmon needs ε₁ near −3.5 and a small ε₂.", "From 1.58 eV to 2.85 eV, ε₁ is negative for one polarisation and positive for another, and that is the widest of several such stretches. But to count as hyperbolic it has to be larger in size than ε₂ in both, and no such range is 0.05 eV wide. Within that stretch it comes nearest at 2.16 eV, where ε is −4.2 + 15i along a, 4.9 + 6.3i along b and 0.18 + 14i along c.", "r²SCAN+rVV10 puts the filled d bands of Ag and Au too high, so any transitions from them begin too low, in a true metal by some tenths of an eV. Local fields would change ε most for light polarised perpendicular to its layers."]}, "run_times": {"this_property": ["r²SCAN+rVV10 single point with independent-particle optics (4 atoms, 576 k-points, 66 bands, k·p interpolation between the k-points): 38 s on 4 vCPUs (AMD EPYC)."]}}